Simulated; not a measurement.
{"formula": "CrVS3", "space_group": "P2_1/m", "property": "band gap and magnetic moments under pressure", "method": {"name": "r²SCAN, from cells of slightly less and more volume with the shape and atoms relaxed, at 0 K", "program": "dft", "known_error": "In our tests of r²SCAN on nine mostly stiff crystals without moments, the gap's dE/d ln V was on average 1.0 eV from the measured one and its dE/dP 7 meV per GPa, though a soft crystal's error per GPa can be many times that, and those tests say nothing of a magnet's slopes."}, "notes": ["Those differ slightly, which adds to the error of any difference between the runs, and can by itself fail a check.", "The remaining notes are on the crystal's structure and ground state.", "r²SCAN can choose the wrong magnetic order, or give one to a crystal that really has none."], "caution": "Some of these results are doubtful; see the notes after them.", "values": {"gap_slope_with_pressure_meV_per_GPa": 1.4, "gap_slope_with_log_volume_eV": -0.09, "least_direct_gap_slope_with_log_volume_eV": -0.18, "log_moment_slope_with_log_volume": 0.39, "hydrostatic_bulk_modulus_GPa": 69.0}, "structure": {"cell": {"a": 6.064, "b": 3.474, "c": 8.559, "beta": 104.83}, "sites": [["Cr", "2e", 0.2362, 0.25, 0.4884], ["V", "2e", 0.3805, 0.25, 0.8586], ["S", "2e", 0.5352, 0.25, 0.3413], ["S", "2e", 0.7523, 0.25, 1.0028], ["S", "2e", 0.9859, 0.25, 0.6616]], "relaxed_in": "r²SCAN", "starting_structure": "a calculated one from the Alexandria database"}, "ground_state": {"method": "r²SCAN", "program": "dft", "energy_above_hull_meV_per_atom": 11, "band_gap_eV": 0.43, "magnetic_order": "antiferromagnetic"}, "notes_on_the_results": {"notes": ["With 2% less and more volume (steps of 0.02 in ln V), and the shape and atoms relaxed, in the same magnetic order, the pressure changes by +1.45 and −1.31 GPa, which is a bulk modulus of 69.0 GPa. Each 1% of volume changes a by 0.38%, b by 0.23% and c by 0.45%, and the angles too.", "The r²SCAN gap changes by 0 meV when squeezed and by −4 meV when stretched, so dE/d ln V is −0.09 eV and dE/dP is 1.4 meV per GPa. The two sides differ, so that slope is rough.", "The least direct gap changes by +1 meV when squeezed and by −6 meV when stretched, so its dE/d ln V is −0.18 eV and its dE/dP is 2.6 meV per GPa. The two sides differ, so that slope is rough.", "The integral of the spin density's size, which is 1.10 μB per atom, changes by −0.80% when squeezed and by +0.77% when stretched, so d ln m/d ln V is 0.39.", "A slope of under 1 eV in the volume is within the method's error, so even its sign is unsure.", "The remaining notes are on the crystal's structure and ground state.", "Without a U, the gap in r²SCAN of a compound with moments on an open d shell can be several times too narrow."]}, "run_times": {"this_property": ["r²SCAN relaxation in a fixed cell, 6 runs (20 atoms, 108 k-points, spin-polarised): from 41 s (1 step) to 2.1 min (5 steps) on 16 vCPUs (AMD EPYC), summing to 8.5 min.", "r²SCAN relaxation in a fixed cell (20 atoms, 108 k-points, spin-polarised, 5 steps): 38 s on 16 vCPUs (AMD EPYC).", "r²SCAN single point with band energies, 3 runs (20 atoms, 108 k-points, bands at 40 k-points, spin-polarised): 21 to 26 s each on 16 vCPUs (AMD EPYC), summing to 72 s.", "Together these used 2.8 vCPU-hours."]}}